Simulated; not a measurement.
{"property": "binding of a point defect to a dislocation", "host": "SiC", "host_structure": "zinc-blende", "dislocation": "30° Shockley partial", "burgers_vector": "1/6⟨112⟩, 1.78 Å long", "line": "⟨110⟩", "glide_plane": "{111}", "core": "Si core", "form": "glide set, with its core atoms paired along the line", "defect": "interstitial C", "series": ["Interstitials at the 30° Shockley partial (Si core) in 3C-SiC, by defect", "Interstitial C at the dislocations of 3C-SiC, by dislocation"], "definition": "The defect's energy in the perfect crystal less that at its best place found at the core, each over the same cell without it, so that a positive value means attraction. The defect is defined by the atoms added and removed, and may take any shape. The main value has the Fermi level at the middle of each method's own gap, and on each side the charge that HSE06 makes stable there, among those found. The cores' own bands keep their filling.", "cell": "A periodic cell of 576 atoms, 12.3 Å long along the line, has two straight dislocations of opposite sign, joined by a ribbon of intrinsic stacking fault. Each lies 15 Å from the nearest other, and the cell was strained to cancel its mean stress, except along the line. The two cores are chemically unlike. One dislocation takes the defect.", "method": "Plane-wave PAW DFT in our DFT code, at 0 K, with no vibrations or spin–orbit coupling. Every run has a cutoff of 330 eV (the middle of its fade, and below the program's default for many elements) and Gaussian smearing of 0.01 eV. r²SCAN relaxed the structures, at its own lattice. The values in HSE06 and a dielectric-dependent r²SCAN hybrid (15.3% exact exchange, which is 1/ε∞ in r²SCAN) are single points on those. Each supercell's energy follows our DFT code's search for lower electronic states, magnetic ones included. The reference is a perfect supercell of 576 atoms with the same length along the line. Forces are under 0.02 eV/Å, at the k-point (¼, ¼, ¼). Charged cells have Kumagai and Oba's correction, with r²SCAN's static permittivity (a mean of 9.8), and the two cells are aligned by the potential at the atoms farthest from the cores. A charge counts only where our own test finds its carriers bound to the defect, and not spread through the cell or along a core. A carrier that only a hybrid's own relaxation would trap is missed.", "search": "At the core the learned potential PET-MAD made 96 relaxations, from unlike hollows and other places and from random leaps. At each charge of the main search another learned potential relaxed 76 starts. In 232 more in all, the interstitial had changed places with a near atom. DFT relaxed 21 structures: the lowest of those, and at other charges its own lowest and some with a bond opened. The perfect crystal was searched likewise, with 10 in DFT.", "known_errors": "This kind of calculation missed its small check against measurements. In Si, r²SCAN binds neutral O 44% and neutral B 90% more strongly than measured, and neutral Au 53% more weakly, though measurements average over sites. A weaker check of sites, mostly against images of nitride alloys, passed with 9 of 10: in eight cases in GaN, AlN and diamond (four from one experiment) r²SCAN puts the solute on the observed side of the core, as its size alone would, and in GaN it picks the dislocation that gathers more Al, but not the one that gathers more Mg. Binding energies in other hosts, and the charge levels, are unchecked. In 15 repeats, a cell with 1.8 times the atoms changed r²SCAN's binding by 0.025 eV (3%) on average, and by up to 0.08 eV (20%) for a charged dopant in GaAs. In 5, a longer line changed it by 0.016 eV (1%) on average. In 29 random cases, two searches from different seeds, one twice as wide and neither with exchanges of atoms, gave main values within 0.05 eV in 25. For a vacancy and an interstitial in SiC they differed by 0.6 and 0.7 eV (19 and 66%). In 6 cases the energy at some charge differed by over 0.1 eV, so the other charges and the levels are less sure. On 67 bindings in 14 semiconductors, r²SCAN in VASP differed by 0.024 eV (2%) on average, and at most by 0.18 eV (43%), for Cu in InP. That leaves out five in which VASP ended in another spin state, and those in which it gave no value. In 58 tests of r²SCAN, PBEsol and RPBE on small cells, these settings gave forces within 0.5% of those at 600 eV with the default cores.", "charge": {"at_the_core": 1, "in_the_perfect_crystal": 1}, "binding_energy_eV": {"r²SCAN": 2.32, "HSE06": 2.35, "dielectric-dependent r²SCAN hybrid": 2.38}, "agreement": "All find attraction. They span 0.06 eV, or 3% of their mean size.", "by_charge": {"+2": {"r²SCAN at the core": "a central C with 1 C + 2 Si at 1.39–1.94 Å, 0.0 μB", "r²SCAN in the perfect crystal": "2 C at 0.62–0.65 Å from the defect's middle, 0.0 μB", "binding_eV": {"r²SCAN": 2.23, "HSE06": 2.31}}, "+1": {"r²SCAN at the core": "a central C with 1 C + 2 Si at 1.46–1.85 Å, 1.0 μB", "r²SCAN in the perfect crystal": "2 C at 0.65–0.67 Å from the defect's middle, 1.0 μB", "binding_eV": {"r²SCAN": 2.32, "HSE06": 2.35}}, "0": {"r²SCAN at the core": "a central C with 1 C + 4 Si at 1.55–1.99 Å, 0.0 μB", "r²SCAN in the perfect crystal": "2 C at 0.69 Å from the defect's middle, 2.0 μB", "binding_eV": {"r²SCAN": 2.48, "HSE06": 2.57}}, "−1": {"r²SCAN at the core": "a central C with 1 C + 2 Si at 1.44–2.09 Å, 1.0 μB, but not stable while the clean core is neutral, so the core itself may hold these carriers", "r²SCAN in the perfect crystal": "not calculated"}, "−2": {"r²SCAN at the core": "leaves electrons in a band", "r²SCAN in the perfect crystal": "leaves electrons in a band"}}, "charge_levels": {"about": "Transitions between the charges that count, in eV above the perfect crystal's valence edge, so with no shallow, hydrogen-like ones. HSE06 has only the charges that r²SCAN makes stable in or near its gap, at the core or in the crystal. The core's are given only within the window in which the clean core stays neutral, as judged by the clean array's bands and by opening a bond to trap two carriers.", "r²SCAN": {"crystal's_gap": 1.72, "in_the_perfect_crystal": {"+2/+1": 0.69, "+1/0": 1.31}, "window": [0.49, 1.72], "at_the_core": {"+2/+1": 0.6, "+1/0": 1.15}, "binding_eV_with_the_Fermi_level_at_the_window's_ends": [2.23, 2.48]}, "HSE06": {"crystal's_gap": 2.23, "in_the_perfect_crystal": {"+2/+1": 1.03, "+1/0": 1.74}, "window": [0.77, 2.23], "at_the_core": {"+2/+1": 1.0, "+1/0": 1.51}, "binding_eV_with_the_Fermi_level_at_the_window's_ends": [2.31, 2.57]}}, "by_place": {"about": "r²SCAN's binding at each unlike place that it relaxed, with the charge 0 there and in the perfect crystal.", "columns": ["x from the core's middle (Å)", "y", "the clean site's volume (% over the crystal's)", "nearest atoms", "binding (eV)"], "rows": [[1.2, -0.2, 5.5, "a central C with 1 C + 4 Si at 1.55–1.99 Å, with 0 μB, for 2 in the crystal", 2.48], [-0.3, -2.0, 4.0, "a central C with 1 C + 1 Si at 1.38–1.77 Å, with 0 μB, for 2 in the crystal", 2.34], [-0.4, -0.1, 5.2, "a central C with 1 C + 3 Si at 1.54–2.05 Å, with 0 μB, for 2 in the crystal", 2.23], [-0.4, -0.2, 4.9, "a central C with 1 C + 3 Si at 1.56–2.01 Å, with 0 μB, for 2 in the crystal", 1.98]]}, "structures_in_r²SCAN": {"about": "Of the main states. Atoms are given in Å from the middle of the defect, with z along the line, and at the core y normal to {111}. The crystal's nearest neighbours are 1.89 Å apart. An interstitial's clean site is the six nearest atoms of the clean cell.", "clean_core": {"period_ang": 6.16, "in_6.16_ang_of_line": {"rings_of_3_4_5_or_7_atoms": {"5": 3}, "atoms_without_their_four_usual_neighbours": {"Si bonded to 3 C and 1 Si": 2}}, "shortest_and_longest_bonds_ang": {"Si–C": [1.84, 2.0], "Si–Si": [2.37, 2.37]}, "least_and_greatest_bond_angle_deg": [91, 124]}, "at_the_core": {"ang_from_the_core's_middle": 0.4, "side": "level with its middle", "clean_site's_Voronoi_volume_percent_over_the_crystal's": 4.8, "electron's_potential_energy_at_the_clean_site_over_the_far_atoms'_eV": 0.12, "nearest_atoms": "a central C with 1 C + 2 Si at 1.46–1.85 Å", "host_atoms_that_moved_over_0.3_bonds": 1, "moment_added_to_the_cell_muB": 1.0, "charge_correction_eV": 0.1, "atoms": ["C -0.02 -0.02 -0.08", "C -1.34 -0.42 -0.56", "Si 0.44 0.37 1.67", "Si 0.87 0.59 -1.47", "Si -2.16 0.27 0.92", "Si -0.95 -2.26 -0.39", "C 0.59 2.38 -1.06", "C -1.09 -0.35 2.46", "C 2.14 -0.36 1.71", "C 2.40 -0.37 -1.39", "Si -0.35 2.84 0.53", "Si -2.05 0.28 -2.22", "C 0.53 2.21 2.04", "C 0.06 -2.83 1.20", "C -2.10 2.15 0.71", "Si 3.12 0.27 0.21", "Si 1.91 -2.25 1.45", "C 0.07 -2.77 -1.87", "Si 1.96 -2.22 -1.62"]}, "in_the_perfect_crystal": {"nearest_atoms": "2 C at 0.65–0.67 Å from the defect's middle", "host_atoms_that_moved_over_0.3_bonds": 1, "moment_added_to_the_cell_muB": 1.0, "charge_correction_eV": 0.1, "atoms": ["C 0.53 -0.37 0.00", "C -0.54 0.38 0.00", "Si 0.08 -2.14 -0.05", "Si 2.05 0.64 0.06", "Si -1.05 0.81 1.70", "Si -1.11 0.72 -1.70", "C -1.76 -2.50 -0.02", "C 1.77 2.49 0.02", "C -0.01 0.03 3.06", "C -0.03 0.00 -3.06", "C 0.92 -2.56 1.56", "C 2.72 -0.01 -1.56", "C -0.93 2.57 -1.56", "C -2.74 0.02 1.56", "C 0.93 -2.61 -1.62", "C 2.77 -0.01 1.62", "C -0.93 2.64 1.59", "C -2.80 0.00 -1.60"]}}, "run_times": ["r²SCAN relaxation of the host alone in the dipole's cell, with a search for lower electronic states, in our DFT code (576 atoms): 290 s on 16 vCPUs (AMD EPYC).", "a search of a defect's sites and shapes, with the learned potential PET-MAD, 2 runs (576 atoms): 367 to 470 s each on 16 vCPUs (Intel Xeon).", "r²SCAN relaxation of the defect in the dipole's cell, with a search for lower electronic states, in our DFT code, 21 runs (577 atoms): 19 to 58 s each on one H100.", "relaxations with a learned potential, and not DFT, 16 runs (577 atoms): 7 to 46 s each on one shared H100.", "HSE06 single point of the defect in the dipole's cell, with a search for lower electronic states, in our DFT code, 4 runs (577 atoms): 29 to 37 s each on one H100.", "HSE06 single point of the host alone in the dipole's cell, with a search for lower electronic states, in our DFT code (576 atoms): 27 s on one H200.", "r²SCAN relaxation of carriers that the clean core traps, in the dipole's cell, with a search for lower electronic states, in our DFT code, 2 runs (576 atoms): 298 to 303 s each on 16 vCPUs (AMD EPYC).", "HSE06 single point of carriers that the clean core traps, in the dipole's cell, with a search for lower electronic states, in our DFT code (576 atoms): 28 s on one H200.", "dielectric-dependent r²SCAN hybrid single point of the defect in the dipole's cell, with a search for lower electronic states, in our DFT code (577 atoms): 41 s on one H100.", "dielectric-dependent r²SCAN hybrid single point of the host alone in the dipole's cell, with a search for lower electronic states, in our DFT code (576 atoms): 38 s on one H200.", "r²SCAN relaxation of the host alone in the perfect supercell, with a search for lower electronic states, in our DFT code (576 atoms): 245 s on 16 vCPUs (AMD EPYC).", "r²SCAN relaxation of the defect in the perfect supercell, with a search for lower electronic states, in our DFT code, 10 runs (577 atoms): 18 to 110 s each on one H100.", "HSE06 single point of the defect in the perfect supercell, with a search for lower electronic states, in our DFT code, 3 runs (577 atoms): 29 to 35 s each on one H100.", "HSE06 single point of the host alone in the perfect supercell, with a search for lower electronic states, in our DFT code (576 atoms): 29 s on one H200.", "dielectric-dependent r²SCAN hybrid single point of the defect in the perfect supercell, with a search for lower electronic states, in our DFT code (577 atoms): 46 s on one H100.", "dielectric-dependent r²SCAN hybrid single point of the host alone in the perfect supercell, with a search for lower electronic states, in our DFT code (576 atoms): 36 s on one H200."]}